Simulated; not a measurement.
{"pair": "B–Os", "atomic_numbers": [5, 76], "series": ["Short-range repulsion between B and another atom", "Short-range repulsion between Os and another atom"], "about": "The energy of two neutral atoms as they're pushed together, over that of the separate atoms in the same method. It sets how an ion scatters and slows in plasma etching, sputtering and implantation. Each value is that of the lowest electronic state found with the nuclei at rest. A real collision can be too fast to stay in that state, and can eject electrons, and in a solid the neighbours change the last few eV.", "method": "All-electron calculations in PySCF, spin-unrestricted, with scalar relativity (spin-free X2C), Gaussian nuclei, density fitting and no spin–orbit coupling. The basis is Dyall's uncontracted all-electron triple-zeta one, to which we added even-tempered diffuse functions, and d and f functions in its gaps. It has no counterpoise correction. Of the functionals, r²SCAN is the main one, and only ωB97M-V has a term for dispersion.", "search": "At each distance r²SCAN searched the spins and the numbers of filled σ, π, δ and φ orbitals, in the like double-zeta basis, with real orbitals and the symmetry C2v. It moved one electron at a time, tried the neighbouring distances' configurations and orbitals, and tried opposite spins on the two atoms. The other methods ranked up to twelve of its configurations within 2 eV of its lowest, in that basis. Its own lowest few and each of theirs were then run in the triple-zeta basis, where each method gives its lowest. They all start from r²SCAN's orbitals, so they can miss a state that it puts higher or lacks, as where Hartree–Fock would part the two spins further, or slide into another of the same symmetry. No solution's stability was tested, so one may be a saddle point, and too high. For each free atom, up to eight within 2 eV were run in every method. A d-block atom was also run from every high-spin filling of its s and d orbitals, and of their hybrids. Under about 100 eV, Hartree–Fock then made a like search of its own for the pair, and gives the lower of its two results. MP2 and CCSD(T) weren't run on that search's states.", "correlated_methods": "CCSD(T) is unrestricted MP2 in the triple-zeta basis, plus the difference between CCSD(T) and MP2 in the double-zeta one, without its highest empty orbitals. For the pair it's the lowest over the configurations that are lowest in r²SCAN, ωB97M-V or MP2. A run with an amplitude over 0.6 has broken down, and isn't counted, for the pair or for an atom. CCSD(T) also needs the same Hartree–Fock determinant in both bases. So under 100 eV it isn't given where a jump in the difference between their MP2 correlation energies suggests otherwise, as at about 0.2% of points. MP2 and CCSD(T) correlate the outer 33 of the 81 electrons, and are given only at distances where a gap still lies between those and the rest. In MP2 tests of four heavy pairs that freeze shallow shells, that raised the repulsion by up to 4% at 20 to 110 eV, and by up to 16% at a few eV.", "formulas": "ZBL, Kr–C and Molière aren't calculations of this pair. They're the general screened Coulomb formulas that simulators of sputtering and implantation use, with the last two on Firsov's screening length, as in SDTrimSP's manual (Mutzke et al., report IPP 2019-02).", "numerical_checks": "A sample of 89 pairs was searched again, about twice as widely. Atoms with open d shells are the hardest to search, and there is one such atom in 39 of those pairs, and two in 14. Of the sample's 1845 distances, the second search was over 0.05 eV lower at 5 (at worst by 0.08 eV, for Mg–La at 2.2 Å, or 4% of its energy of 2.11 eV), and the first at 4 (at worst by 0.12 eV, for Br–Zr at 2 Å, or 7.1% of its energy of -1.67 eV). At 24 test geometries of 12 pairs, a much finer grid, exact integrals on the same density, and dropping fewer nearly dependent functions each moved r²SCAN's repulsion by at most 0.004 eV, and at most 0.7%.", "lab_check": "This sort of pair hasn't been checked against measurements, which we have only for pairs of noble gases. Pairs of noble gases missed our check against 26 curves of 14 pairs, which were fitted to the scattering of fast beams between 1954 and 1974, and mostly come from one review (Leonas, Sov. Phys. Usp. 15, 266 (1973)). At the middles of those curves, from 0.4 to 78 eV, r²SCAN's closest approach is off by a mean 5.4% (the mark was 5%, the signed mean is +3.7% and the worst 13%), CCSD(T)'s by 5.4% and the ZBL formula's by 9.7%. In its changes between pairs, of a mean 0.61 Å, r²SCAN is off by 21% (the mark was a third), with the right sign in 219 of the 222 over 0.1 Å.", "doubts": ["All the methods lack spin–orbit coupling, which is strong in Os. In rough tests of six pairs with W, Pt, Pb or Bi (smeared r²SCAN without spin, in the double-zeta basis), it raised the repulsion by 8 to 48% at 2 to 5 eV, and moved it by up to 5% near 35 eV, and by at most 0.6% over 200 eV. So the last few eV are probably too low, and the free atom's spin needn't be the real one's."], "free_atoms_in_r²SCAN": {"B": {"spin": 1, "highest_filled_level_eV": -4.58}, "Os": {"spin": 4, "highest_filled_level_eV": -5.02}}, "energies_eV": [{"distance_Å": 0.2, "r²SCAN": 6055.2, "LDA": 6051.0, "PBE0": 6054.3, "ωB97M-V": 6055.1, "Hartree–Fock": 6053.3, "MP2": 6053.3, "CCSD(T)": 6053.9, "ZBL": 6929.1, "Kr–C": 6463.0, "Molière": 6294.2}, {"distance_Å": 0.25, "r²SCAN": 3694.5, "LDA": 3690.3, "PBE0": 3694.1, "ωB97M-V": 3695.2, "Hartree–Fock": 3694.5, "MP2": 3694.3, "CCSD(T)": 3695.0, "ZBL": 4288.6, "Kr–C": 3998.5, "Molière": 3989.8}, {"distance_Å": 0.3, "r²SCAN": 2415.0, "LDA": 2410.4, "PBE0": 2415.1, "ωB97M-V": 2416.4, "Hartree–Fock": 2417.7, "MP2": 2415.8, "CCSD(T)": 2416.8, "ZBL": 2808.3, "Kr–C": 2618.4, "Molière": 2701.8}, {"distance_Å": 0.35, "r²SCAN": 1637.3, "LDA": 1632.8, "PBE0": 1637.7, "ωB97M-V": 1638.7, "Hartree–Fock": 1641.3, "MP2": 1637.5, "CCSD(T)": 1639.0, "ZBL": 1917.4, "Kr–C": 1785.3, "Molière": 1914.9}, {"distance_Å": 0.4, "r²SCAN": 1136.9, "LDA": 1132.8, "PBE0": 1137.3, "ωB97M-V": 1138.2, "Hartree–Fock": 1141.0, "MP2": 1136.5, "CCSD(T)": 1138.1, "ZBL": 1352.7, "Kr–C": 1255.3, "Molière": 1401.7}, {"distance_Å": 0.45, "r²SCAN": 808.6, "LDA": 804.8, "PBE0": 809.0, "ωB97M-V": 809.6, "Hartree–Fock": 812.4, "MP2": 807.8, "CCSD(T)": 809.5, "ZBL": 979.7, "Kr–C": 904.6, "Molière": 1050.2}, {"distance_Å": 0.5, "r²SCAN": 588.4, "LDA": 584.8, "PBE0": 588.8, "ωB97M-V": 589.4, "Hartree–Fock": 592.2, "MP2": 587.7, "CCSD(T)": 589.3, "ZBL": 725.1, "Kr–C": 665.4, "Molière": 800.5}, {"distance_Å": 0.6, "r²SCAN": 328.0, "LDA": 324.4, "PBE0": 328.2, "ωB97M-V": 328.7, "Hartree–Fock": 331.7, "MP2": 327.6, "CCSD(T)": 329.0, "ZBL": 418.1, "Kr–C": 378.2, "Molière": 482.4}, {"distance_Å": 0.7, "r²SCAN": 188.8, "LDA": 185.4, "PBE0": 188.8, "ωB97M-V": 189.4, "Hartree–Fock": 192.5, "MP2": 188.7, "CCSD(T)": 189.9, "ZBL": 254.0, "Kr–C": 226.4, "Molière": 300.5}, {"distance_Å": 0.8, "r²SCAN": 110.1, "LDA": 106.9, "PBE0": 110.0, "ωB97M-V": 110.5, "Hartree–Fock": 113.6, "MP2": 110.0, "CCSD(T)": 111.0, "ZBL": 160.3, "Kr–C": 140.8, "Molière": 191.5}, {"distance_Å": 0.9, "r²SCAN": 64.55, "LDA": 61.7, "PBE0": 64.5, "ωB97M-V": 64.88, "Hartree–Fock": 68.36, "MP2": 64.38, "CCSD(T)": 65.5, "ZBL": 104.2, "Kr–C": 90.26, "Molière": 124.1}, {"distance_Å": 1.0, "r²SCAN": 37.42, "LDA": 35.19, "PBE0": 37.53, "ωB97M-V": 37.79, "Hartree–Fock": 41.0, "MP2": 37.39, "CCSD(T)": 38.41, "ZBL": 69.44, "Kr–C": 59.16, "Molière": 81.4}, {"distance_Å": 1.1, "r²SCAN": 20.11, "LDA": 18.14, "PBE0": 20.19, "ωB97M-V": 20.42, "Hartree–Fock": 23.65, "MP2": 19.93, "CCSD(T)": 20.96, "ZBL": 47.21, "Kr–C": 39.46, "Molière": 53.96}, {"distance_Å": 1.2, "r²SCAN": 9.608, "LDA": 7.761, "PBE0": 9.698, "ωB97M-V": 9.924, "Hartree–Fock": 13.17, "MP2": 9.359, "CCSD(T)": 10.4, "ZBL": 32.66, "Kr–C": 26.68, "Molière": 36.06}, {"distance_Å": 1.3, "r²SCAN": 3.222, "LDA": 1.465, "PBE0": 3.34, "ωB97M-V": 3.581, "Hartree–Fock": 6.621, "MP2": 2.894, "CCSD(T)": 3.955, "ZBL": 22.96, "Kr–C": 18.23, "Molière": 24.27}, {"distance_Å": 1.4, "r²SCAN": -0.615, "LDA": -2.279, "PBE0": -0.451, "ωB97M-V": -0.173, "Hartree–Fock": 2.683, "MP2": -1.002, "ZBL": 16.38, "Kr–C": 12.56, "Molière": 16.44}, {"distance_Å": 1.5, "r²SCAN": -2.929, "LDA": -4.484, "PBE0": -2.835, "ωB97M-V": -2.401, "Hartree–Fock": 0.396, "MP2": -3.243, "CCSD(T)": -2.316, "ZBL": 11.84, "Kr–C": 8.714, "Molière": 11.19}], "closest_approach": {"about": "The turning point of a head-on collision with that energy in the centre-of-mass frame, by interpolating each method's energies.", "values": [{"energy_eV": 1, "distance_Å": {"r²SCAN": 1.352, "LDA": 1.31, "PBE0": 1.356, "ωB97M-V": 1.363, "Hartree–Fock": 1.459, "MP2": 1.342, "ZBL": 2.399, "Kr–C": 2.119, "Molière": 2.15}, "formulas'_errors_in_%_of_r²SCAN's_distance": {"ZBL": 77.5, "Kr–C": 56.8, "Molière": 59.1}, "of_the_methods_but_Hartree–Fock": {"spread_in_%_of_r²SCAN's_distance": 3.9, "against_ZBL": "all stop the atoms closer together"}}, {"energy_eV": 3, "distance_Å": {"r²SCAN": 1.305, "LDA": 1.27, "PBE0": 1.307, "ωB97M-V": 1.312, "Hartree–Fock": 1.39, "MP2": 1.298, "ZBL": 1.969, "Kr–C": 1.8, "Molière": 1.85}, "formulas'_errors_in_%_of_r²SCAN's_distance": {"ZBL": 50.9, "Kr–C": 38.0, "Molière": 41.8}, "of_the_methods_but_Hartree–Fock": {"spread_in_%_of_r²SCAN's_distance": 3.2, "against_ZBL": "all stop the atoms closer together"}}, {"energy_eV": 10, "distance_Å": {"r²SCAN": 1.195, "LDA": 1.174, "PBE0": 1.196, "ωB97M-V": 1.199, "Hartree–Fock": 1.243, "MP2": 1.192, "CCSD(T)": 1.205, "ZBL": 1.554, "Kr–C": 1.462, "Molière": 1.529}, "formulas'_errors_in_%_of_r²SCAN's_distance": {"ZBL": 30.0, "Kr–C": 22.3, "Molière": 28.0}, "of_the_methods_but_Hartree–Fock": {"spread_in_%_of_r²SCAN's_distance": 2.6, "against_ZBL": "all stop the atoms closer together"}}, {"energy_eV": 30, "distance_Å": {"r²SCAN": 1.037, "LDA": 1.026, "PBE0": 1.038, "ωB97M-V": 1.039, "Hartree–Fock": 1.058, "MP2": 1.037, "CCSD(T)": 1.042, "ZBL": 1.224, "Kr–C": 1.17, "Molière": 1.246}, "formulas'_errors_in_%_of_r²SCAN's_distance": {"ZBL": 18.0, "Kr–C": 12.8, "Molière": 20.2}, "of_the_methods_but_Hartree–Fock": {"spread_in_%_of_r²SCAN's_distance": 1.6, "against_ZBL": "all stop the atoms closer together"}}, {"energy_eV": 100, "distance_Å": {"r²SCAN": 0.818, "LDA": 0.812, "PBE0": 0.818, "ωB97M-V": 0.819, "Hartree–Fock": 0.825, "MP2": 0.818, "CCSD(T)": 0.82, "ZBL": 0.91, "Kr–C": 0.876, "Molière": 0.951}, "formulas'_errors_in_%_of_r²SCAN's_distance": {"ZBL": 11.2, "Kr–C": 7.1, "Molière": 16.2}, "of_the_methods_but_Hartree–Fock": {"spread_in_%_of_r²SCAN's_distance": 0.9, "against_ZBL": "all stop the atoms closer together"}}, {"energy_eV": 300, "distance_Å": {"r²SCAN": 0.616, "LDA": 0.614, "PBE0": 0.616, "ωB97M-V": 0.616, "Hartree–Fock": 0.618, "MP2": 0.616, "CCSD(T)": 0.616, "ZBL": 0.666, "Kr–C": 0.644, "Molière": 0.7}, "formulas'_errors_in_%_of_r²SCAN's_distance": {"ZBL": 8.1, "Kr–C": 4.6, "Molière": 13.7}, "of_the_methods_but_Hartree–Fock": {"spread_in_%_of_r²SCAN's_distance": 0.4, "against_ZBL": "all stop the atoms closer together"}}, {"energy_eV": 1000, "distance_Å": {"r²SCAN": 0.4184, "LDA": 0.4179, "PBE0": 0.4185, "ωB97M-V": 0.4186, "Hartree–Fock": 0.419, "MP2": 0.4183, "CCSD(T)": 0.4186, "ZBL": 0.4467, "Kr–C": 0.4343, "Molière": 0.4588}, "formulas'_errors_in_%_of_r²SCAN's_distance": {"ZBL": 6.8, "Kr–C": 3.8, "Molière": 9.6}, "of_the_methods_but_Hartree–Fock": {"spread_in_%_of_r²SCAN's_distance": 0.2, "against_ZBL": "all stop the atoms closer together"}}, {"energy_eV": 3000, "distance_Å": {"r²SCAN": 0.2738, "LDA": 0.2736, "PBE0": 0.2738, "ωB97M-V": 0.2738, "Hartree–Fock": 0.2738, "MP2": 0.2738, "CCSD(T)": 0.2738, "ZBL": 0.2918, "Kr–C": 0.2833, "Molière": 0.2859}, "formulas'_errors_in_%_of_r²SCAN's_distance": {"ZBL": 6.6, "Kr–C": 3.5, "Molière": 4.4}, "of_the_methods_but_Hartree–Fock": {"spread_in_%_of_r²SCAN's_distance": 0.1, "against_ZBL": "all stop the atoms closer together"}}]}, "momentum_transfer_cross_section": {"about": "The classical scattering integral of 1 − cos θ over the impact area, at that energy in the centre-of-mass frame, by our own quadrature. A calculated curve counts only where it's positive, so the pair's attraction is left out. The nuclear stopping is the energy that the moving atom loses to one at rest, integrated over the impact area, and so is that area times half its loss in a head-on collision. It's for the elements' mean masses, and leaves out electronic stopping.", "values": [{"energy_eV": 100, "area_Å²": {"r²SCAN": 2.49, "LDA": 2.45, "PBE0": 2.49, "ωB97M-V": 2.5, "Hartree–Fock": 2.55, "MP2": 2.49, "CCSD(T)": 2.51, "ZBL": 3.14, "Kr–C": 2.9, "Molière": 3.38}, "formulas'_errors_in_%_of_r²SCAN's_area": {"ZBL": 25.7, "Kr–C": 16.4, "Molière": 35.5}, "nuclear_stopping": {"B on Os": {"energy_in_the_laboratory_eV": 106, "eV_Å²": {"r²SCAN": 26.8, "ZBL": 33.7}}, "Os on B": {"energy_in_the_laboratory_eV": 1860, "eV_Å²": {"r²SCAN": 472.0, "ZBL": 593.0}}}}, {"energy_eV": 300, "area_Å²": {"r²SCAN": 1.48, "LDA": 1.47, "PBE0": 1.48, "ωB97M-V": 1.48, "Hartree–Fock": 1.49, "MP2": 1.48, "CCSD(T)": 1.48, "ZBL": 1.74, "Kr–C": 1.63, "Molière": 1.93}, "formulas'_errors_in_%_of_r²SCAN's_area": {"ZBL": 17.7, "Kr–C": 10.0, "Molière": 30.5}, "nuclear_stopping": {"B on Os": {"energy_in_the_laboratory_eV": 317, "eV_Å²": {"r²SCAN": 47.7, "ZBL": 56.2}}, "Os on B": {"energy_in_the_laboratory_eV": 5579, "eV_Å²": {"r²SCAN": 840.0, "ZBL": 988.0}}}}, {"energy_eV": 1000, "area_Å²": {"r²SCAN": 0.721, "LDA": 0.718, "PBE0": 0.721, "ωB97M-V": 0.721, "Hartree–Fock": 0.723, "MP2": 0.72, "CCSD(T)": 0.721, "ZBL": 0.824, "Kr–C": 0.777, "Molière": 0.896}, "formulas'_errors_in_%_of_r²SCAN's_area": {"ZBL": 14.3, "Kr–C": 7.8, "Molière": 24.4}, "nuclear_stopping": {"B on Os": {"energy_in_the_laboratory_eV": 1057, "eV_Å²": {"r²SCAN": 77.5, "ZBL": 88.6}}, "Os on B": {"energy_in_the_laboratory_eV": 18598, "eV_Å²": {"r²SCAN": 1360.0, "ZBL": 1560.0}}}}, {"energy_eV": 3000, "area_Å²": {"r²SCAN": 0.33, "LDA": 0.33, "PBE0": 0.33, "ωB97M-V": 0.33, "Hartree–Fock": 0.331, "MP2": 0.33, "CCSD(T)": 0.33, "ZBL": 0.373, "Kr–C": 0.353, "Molière": 0.377}, "formulas'_errors_in_%_of_r²SCAN's_area": {"ZBL": 13.0, "Kr–C": 6.8, "Molière": 14.2}, "nuclear_stopping": {"B on Os": {"energy_in_the_laboratory_eV": 3170, "eV_Å²": {"r²SCAN": 107.0, "ZBL": 120.0}}, "Os on B": {"energy_in_the_laboratory_eV": 55793, "eV_Å²": {"r²SCAN": 1870.0, "ZBL": 2120.0}}}}]}, "electronic_states": {"about": "In r²SCAN. The screening is the energy as a share of the bare nuclei's repulsion. The spin is the excess of electrons with one spin over those with the other, or 2S. Where S² is well over S(S + 1), the determinant mixes several spin states, and its spin needn't be the true ground state's. Other methods' spins are given where their lowest configuration's differs. A dipole is positive if the second atom's end is. The next configuration's energy is over the lowest's, and is given only where one that was run lies within 1 eV. It has to differ in its numbers of σ, π, δ or φ electrons, or of doubly filled orbitals.", "values": [{"distance_Å": 0.2, "screening": 0.221, "electrons": "29 σ, 32 π, 16 δ, 4 φ", "spin": 1, "S²": 0.75, "highest_filled_level_eV": -3.12, "dipole_D": -0.86, "next_configuration_eV": 0.78, "starts_tried": 5}, {"distance_Å": 0.25, "screening": 0.169, "electrons": "29 σ, 32 π, 16 δ, 4 φ", "spin": 1, "S²": 0.75, "highest_filled_level_eV": -3.14, "dipole_D": -1.1, "next_configuration_eV": 0.87, "starts_tried": 6}, {"distance_Å": 0.3, "screening": 0.132, "electrons": "29 σ, 32 π, 16 δ, 4 φ", "spin": 1, "S²": 0.75, "highest_filled_level_eV": -3.18, "dipole_D": -1.41, "starts_tried": 6}, {"distance_Å": 0.35, "screening": 0.105, "electrons": "29 σ, 32 π, 16 δ, 4 φ", "spin": 1, "S²": 0.75, "highest_filled_level_eV": -3.28, "dipole_D": -1.62, "starts_tried": 6}, {"distance_Å": 0.4, "screening": 0.0831, "electrons": "29 σ, 32 π, 16 δ, 4 φ", "spin": 1, "S²": 0.75, "highest_filled_level_eV": -3.42, "dipole_D": -1.59, "starts_tried": 6}, {"distance_Å": 0.45, "screening": 0.0665, "electrons": "29 σ, 32 π, 16 δ, 4 φ", "spin": 1, "S²": 0.75, "highest_filled_level_eV": -3.52, "dipole_D": -1.47, "starts_tried": 6}, {"distance_Å": 0.5, "screening": 0.0538, "electrons": "29 σ, 32 π, 16 δ, 4 φ", "spin": 1, "S²": 0.75, "highest_filled_level_eV": -3.6, "dipole_D": -1.34, "starts_tried": 6}, {"distance_Å": 0.6, "screening": 0.036, "electrons": "29 σ, 32 π, 16 δ, 4 φ", "spin": 1, "S²": 0.75, "highest_filled_level_eV": -3.77, "dipole_D": -1.14, "starts_tried": 6}, {"distance_Å": 0.7, "screening": 0.0242, "electrons": "29 σ, 32 π, 16 δ, 4 φ", "spin": 1, "S²": 0.75, "highest_filled_level_eV": -4.0, "dipole_D": -1.11, "starts_tried": 9}, {"distance_Å": 0.8, "screening": 0.0161, "electrons": "29 σ, 32 π, 16 δ, 4 φ", "spin": 1, "S²": 0.75, "highest_filled_level_eV": -4.19, "dipole_D": -1.49, "starts_tried": 12}, {"distance_Å": 0.9, "screening": 0.0106, "electrons": "29 σ, 32 π, 16 δ, 4 φ", "spin": 1, "S²": 0.75, "highest_filled_level_eV": -4.55, "dipole_D": -0.14, "starts_tried": 14}, {"distance_Å": 1.0, "screening": 0.00684, "electrons": "30 σ, 32 π, 15 δ, 4 φ", "spin": 1, "S²": 0.93, "highest_filled_level_eV": -4.56, "dipole_D": 1.05, "next_configuration_eV": 0.3, "starts_tried": 14}, {"distance_Å": 1.1, "screening": 0.00404, "electrons": "30 σ, 32 π, 15 δ, 4 φ", "spin": 1, "S²": 0.78, "highest_filled_level_eV": -4.53, "dipole_D": 1.79, "starts_tried": 14}, {"distance_Å": 1.2, "screening": 0.00211, "electrons": "30 σ, 32 π, 15 δ, 4 φ", "spin": 1, "S²": 0.79, "highest_filled_level_eV": -4.35, "dipole_D": 2.24, "spin_in_other_methods": {"Hartree–Fock": 3}, "next_configuration_eV": 0.74, "starts_tried": 15}, {"distance_Å": 1.3, "screening": 0.000766, "electrons": "30 σ, 32 π, 15 δ, 4 φ", "spin": 1, "S²": 0.84, "highest_filled_level_eV": -4.25, "dipole_D": 2.51, "spin_in_other_methods": {"Hartree–Fock": 3}, "next_configuration_eV": 0.38, "starts_tried": 17}, {"distance_Å": 1.4, "screening": -0.000157, "electrons": "30 σ, 32 π, 15 δ, 4 φ", "spin": 1, "S²": 0.98, "highest_filled_level_eV": -4.18, "dipole_D": 2.62, "spin_in_other_methods": {"Hartree–Fock": 3}, "next_configuration_eV": 0.1, "starts_tried": 17}, {"distance_Å": 1.5, "screening": -0.000803, "electrons": "31 σ, 32 π, 14 δ, 4 φ", "spin": 3, "S²": 3.79, "highest_filled_level_eV": -5.33, "dipole_D": 2.18, "spin_in_other_methods": {"MP2": 1}, "next_configuration_eV": 0.09, "starts_tried": 18}]}, "convergence_with_the_basis": [{"distance_Å": 0.25, "r²SCAN_eV": {"double_zeta": 3709.0, "triple_zeta": 3694.5, "quadruple_zeta": 3691.6}, "triple_over_quadruple_in_%": 0.1}, {"distance_Å": 0.6, "r²SCAN_eV": {"double_zeta": 332.3, "triple_zeta": 328.0, "quadruple_zeta": 327.4}, "triple_over_quadruple_in_%": 0.2}, {"distance_Å": 1.0, "r²SCAN_eV": {"double_zeta": 38.38, "triple_zeta": 37.42, "quadruple_zeta": 37.22}, "triple_over_quadruple_in_%": 0.5}, {"distance_Å": 1.3, "r²SCAN_eV": {"double_zeta": 3.564, "triple_zeta": 3.222, "quadruple_zeta": 3.163}, "triple_over_quadruple_in_%": 1.9}], "against_VASP": {"about": "How close VASP's PAW files can come. These are other runs than those above: r²SCAN without spin and with Fermi smearing of 0.3 eV, for the pair and its atoms, so that both codes treat spin and occupations alike. The values are free energies. VASP had its PBE-made files, a cubic box of 11 Å and the stated cutoff. Its error is against PySCF with all electrons, and includes those of its frozen cores, its overlapping spheres, its cutoff and its box, and that of PySCF's basis. The box's reached 3.5% in tests with Cs, at 3 eV. VASP's error is given as a percentage only where the all-electron repulsion is over 3 eV. A null is a run that didn't converge or finish, as VASP's may not where its spheres overlap far.", "values": [{"distance_Å": 0.7, "all_electrons_eV": 187.1, "VASP_eV": {"B and Os at 400 eV": 114.8, "B and Os_pv at 400 eV": 171.3, "B_h_GW and Os_sv_GW at 900 eV": 159.5}, "error_in_%": {"B and Os at 400 eV": -38.6, "B and Os_pv at 400 eV": -8.5, "B_h_GW and Os_sv_GW at 900 eV": -14.8}}, {"distance_Å": 0.8, "all_electrons_eV": 108.5, "VASP_eV": {"B and Os at 400 eV": 76.55, "B and Os_pv at 400 eV": 107.6, "B_h_GW and Os_sv_GW at 900 eV": 99.16}, "error_in_%": {"B and Os at 400 eV": -29.4, "B and Os_pv at 400 eV": -0.8, "B_h_GW and Os_sv_GW at 900 eV": -8.6}}, {"distance_Å": 0.9, "all_electrons_eV": 63.07, "VASP_eV": {"B and Os at 400 eV": 50.04, "B and Os_pv at 400 eV": 65.93, "B_h_GW and Os_sv_GW at 900 eV": 59.74}, "error_in_%": {"B and Os at 400 eV": -20.7, "B and Os_pv at 400 eV": 4.5, "B_h_GW and Os_sv_GW at 900 eV": -5.3}}, {"distance_Å": 1.0, "all_electrons_eV": 35.6, "VASP_eV": {"B and Os at 400 eV": 30.88, "B and Os_pv at 400 eV": 38.66, "B_h_GW and Os_sv_GW at 900 eV": 34.35}, "error_in_%": {"B and Os at 400 eV": -13.3, "B and Os_pv at 400 eV": 8.6, "B_h_GW and Os_sv_GW at 900 eV": -3.5}}, {"distance_Å": 1.1, "all_electrons_eV": 18.44, "VASP_eV": {"B and Os at 400 eV": 17.34, "B and Os_pv at 400 eV": 21.02, "B_h_GW and Os_sv_GW at 900 eV": 18.1}, "error_in_%": {"B and Os at 400 eV": -6.0, "B and Os_pv at 400 eV": 14.0, "B_h_GW and Os_sv_GW at 900 eV": -1.8}}, {"distance_Å": 1.2, "all_electrons_eV": 7.937, "VASP_eV": {"B and Os at 400 eV": 8.158, "B and Os_pv at 400 eV": 9.773, "B_h_GW and Os_sv_GW at 900 eV": 7.862}, "error_in_%": {"B and Os at 400 eV": 2.8, "B and Os_pv at 400 eV": 23.1, "B_h_GW and Os_sv_GW at 900 eV": -0.9}}, {"distance_Å": 1.3, "all_electrons_eV": 1.544, "VASP_eV": {"B and Os at 400 eV": 2.068, "B and Os_pv at 400 eV": 2.711, "B_h_GW and Os_sv_GW at 900 eV": 1.505}}, {"distance_Å": 1.4, "all_electrons_eV": -2.289, "VASP_eV": {"B and Os at 400 eV": -1.848, "B and Os_pv at 400 eV": -1.622, "B_h_GW and Os_sv_GW at 900 eV": -2.328}}, {"distance_Å": 1.5, "all_electrons_eV": -4.475, "VASP_eV": {"B and Os at 400 eV": -4.199, "B and Os_pv at 400 eV": -4.136, "B_h_GW and Os_sv_GW at 900 eV": -4.508}}, {"distance_Å": 1.6, "all_electrons_eV": -5.588, "VASP_eV": {"B and Os at 400 eV": -5.436, "B and Os_pv at 400 eV": -5.433, "B_h_GW and Os_sv_GW at 900 eV": -5.61}}, {"distance_Å": 1.8, "all_electrons_eV": -6.001, "VASP_eV": {"B and Os at 400 eV": -5.949, "B and Os_pv at 400 eV": -5.963, "B_h_GW and Os_sv_GW at 900 eV": -6.003}}, {"distance_Å": 2.0, "all_electrons_eV": -5.355, "VASP_eV": {"B and Os at 400 eV": -5.328, "B and Os_pv at 400 eV": -5.336, "B_h_GW and Os_sv_GW at 900 eV": -5.351}}]}, "notes_on_the_results": {"doubts": ["CCSD(T) isn't given at 1.4 Å, where it probably missed its lowest state."]}, "run_times": ["a free atom's levels in PySCF, in r²SCAN and then Hartree–Fock, to choose its frozen core, 2 runs (1 atoms): 2 to 20 s each on 16 vCPUs (AMD EPYC).", "all-electron runs of a free atom in PySCF: a search of its configurations in r²SCAN, and then LDA, PBE0, ωB97M-V, Hartree–Fock, MP2 and CCSD(T), 2 runs (1 atoms): 5 to 469 s each on 16 vCPUs (AMD EPYC, Intel Xeon).", "all-electron runs of the pair at each distance in PySCF: a search of its configurations in r²SCAN, and then LDA, PBE0, ωB97M-V, Hartree–Fock, MP2 and CCSD(T) (2 atoms): 2,343 s on 32 vCPUs (AMD EPYC).", "a search of the pair's configurations, in all-electron Hartree–Fock in PySCF (2 atoms): 1,405 s on 16 vCPUs (Intel Xeon).", "all-electron runs of a free atom in PySCF, from each high-spin filling of its s and d orbitals: r²SCAN, LDA, PBE0, ωB97M-V, Hartree–Fock, MP2 and CCSD(T) (1 atoms): 828 s on 16 vCPUs (AMD EPYC).", "all-electron r²SCAN single points without spin in PySCF, of the pair and its atoms (2 atoms): 106 s on 16 vCPUs (AMD EPYC)."]}